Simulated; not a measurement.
{"material": "amorphous SiO₂/largely crystalline HfO₂ with an oxide layer of 75% W and 25% Ge", "family": "dipole layers between amorphous silica and largely crystalline hafnia", "design": {"dopant": "W", "codopant": "Ge", "share": 25}, "added_cations_1e14_per_cm2": {"Ge": 1.81, "W": 5.44}, "method": "Learned potentials made this structure. NEP89 quenched the two films, and PET-MAD relaxed them, and then, with every mass set to 25 u, melted the middle of the stack at 5000 K, held it at 3200 K for 4.5 ps, cooled it to 1400 K in 9 ps and then to 100 K, and relaxed it. r²SCAN at 500 eV (PAW, Γ point, dipole correction) then relaxed it for up to 12 steps, towards 0.12 eV/Å. Atoms tagged 0 stayed where the potentials put them, and those tagged 2 moved as one body. The undoped stacks' and crystalline oxides' values were calculated beforehand in the DFT code, with the same PAW files. A threshold shift is the vacuum step of a blank, which is the same stack with a layer of HfO₂, less this stack's.", "check_against_measurements": "This method missed its check: for six elements, differences between mean shifts were 0.32 V off, where 0.25 was allowed and predicting no change gives 0.44. That supports a large change's direction, and not its size. The other quantities are unchecked. No measured shift was compared for Ge. No measured shift was compared for W.", "limits": "There is no silicon channel, gate metal or fixed charge, and the layer was put at the interface by hand. The potentials have no explicit long-range electrostatics. PET-MAD's energies favour large dipoles more than r²SCAN's do, so it probably exaggerates differences between layers. The slab's free faces can set its gap. The melt's height is fixed by an assumed volume for each oxide, which the added thickness mostly repeats.", "note": "This is one small glass. Its step scatters from glass to glass by 0.6 to 1.2 V, depending on the layer, so only the mean of many is a prediction. A state's shares are as the DFT code divides it among the atoms, and another division would give other shares.", "zero_of_the_shifts": "The blank only adds HfO₂ to HfO₂, which should shift nothing, yet its vacuum step lies 0.26 ± 0.05 V from that of the stack with no layer, for an unknown cause. So the zero of these shifts is unsure by about that much, and those from the blank were mostly more negative than the measured ones.", "threshold_shift_of_all_cells_V": {"mean": -0.291, "standard_error": 0.09, "cells": 120, "mean_from_the_stack_with_no_layer": -0.028}, "r2SCAN": {"vacuum_step_hafnia_less_silica_eV": -1.8, "slab_gap_eV": 2.808, "highest_filled_state_shares": {"O": 0.96, "Si": 0.0, "Hf": 0.04, "Ge": 0.0, "W": 0.0}, "lowest_empty_state_shares": {"O": 0.39, "Si": 0.0, "Hf": 0.02, "Ge": 0.01, "W": 0.59}, "threshold_shift_V": 0.105, "largest_force_left_eV_per_angstrom": 0.902, "dopants": {"Ge": {"effective_coordination_number": 4.71, "oxygen_bond_angstrom": 1.833, "share_of_its_oxygens_on_Si": 0.1, "share_of_its_oxygens_on_Hf": 0.7}, "W": {"effective_coordination_number": 4.42, "oxygen_bond_angstrom": 1.827, "share_of_its_oxygens_on_Si": 0.12, "share_of_its_oxygens_on_Hf": 0.54}}, "Si_O_Si_bridges": 46, "oxygens_on_one_Si": 4, "O_O_bonds": 0}, "structure_from_the_learned_potentials": {"cell_angstrom": [10.5, 10.5, 30.0], "elements": "O O O O O Si Si O O O O O O O Si O O Si O O O Si Si Si Si O O Si O O O Si O Si O O O O O O O Si O O O Si O Si O O Si Si O O Si O Si O O Si Si O O O Si O Si O O Si O Si O O O O Hf Hf O Hf Hf O O O O O O O O Hf O O Hf Hf O Hf O Hf Hf O O O Hf O Hf Hf O Hf O Hf O O O O Hf O Hf Hf O Hf O Hf O Hf O O O O O O O O O O O O O O O Hf Hf Hf O O O O Ge O Ge O O W W W O W O O O O O O O O O O O O O O W W O O", "tags": "000100001100000111100001011101001111100100100110101111101101001110011110211212212211111222212122211111211222112122121222111211122212112221212112111111111111111111111111111111", "positions_angstrom": [[8.595, 2.858, 5.021], [7.49, 2.323, 7.331], [4.572, 2.184, 7.616], [4.945, 6.208, 11.387], [8.938, 7.068, 8.273], [7.246, 3.088, 5.922], [4.482, 1.883, 6.026], [7.182, 4.684, 6.205], [7.953, 3.313, 11.608], [5.016, 0.078, 9.099], [0.291, 10.341, 7.686], [3.583, 8.041, 5.569], [9.866, 8.601, 5.98], [5.073, 6.066, 6.133], [10.054, 2.414, 5.623], [10.298, 4.731, 11.399], [2.216, 6.08, 11.714], [4.985, 1.699, 9.089], [3.838, 2.226, 10.095], [5.875, 2.416, 5.342], [7.478, 7.368, 6.171], [3.532, 6.531, 6.173], [8.811, 2.454, 8.253], [4.95, 9.241, 13.398], [6.568, 6.095, 6.708], [8.994, 3.701, 9.237], [2.817, 9.966, 10.409], [3.918, 2.452, 11.702], [2.935, 6.519, 7.694], [3.451, 4.91, 9.689], [10.207, 0.818, 5.285], [3.209, 9.513, 6.157], [3.566, 3.964, 12.116], [10.262, 8.98, 11.544], [0.967, 9.871, 12.167], [2.861, 1.373, 12.29], [8.988, 1.138, 9.162], [2.65, 5.409, 5.36], [6.499, 6.269, 8.329], [6.395, 2.234, 9.721], [4.184, 0.282, 5.781], [2.167, 3.931, 5.901], [1.027, 5.848, 9.406], [8.343, 9.506, 7.798], [10.048, 2.59, 7.233], [7.711, 6.717, 9.306], [5.472, 2.301, 12.156], [9.527, 10.202, 8.695], [8.111, 5.697, 10.46], [0.786, 3.398, 5.197], [3.583, 5.323, 11.254], [2.509, 10.316, 11.974], [9.924, 9.415, 10.03], [4.412, 8.077, 9.698], [0.748, 6.015, 11.012], [2.064, 4.099, 7.535], [3.817, 9.493, 9.22], [3.39, 9.498, 13.077], [1.741, 9.798, 5.561], [8.872, 4.313, 10.724], [8.673, 8.107, 7.004], [3.147, 9.31, 7.759], [0.033, 7.392, 11.457], [2.583, 6.165, 17.356], [5.492, 7.646, 10.82], [3.262, 2.797, 5.496], [2.335, 5.307, 8.606], [6.977, 7.852, 10.188], [5.6, 8.648, 12.056], [6.838, 2.17, 11.294], [6.799, 4.276, 18.315], [0.245, 10.005, 6.096], [3.837, 2.666, 24.912], [6.838, 2.932, 21.044], [2.612, 4.247, 15.329], [1.395, 2.665, 24.973], [9.083, 0.554, 20.77], [2.545, 4.414, 24.547], [9.045, 7.914, 22.958], [6.314, 9.677, 19.062], [10.456, 6.164, 23.448], [9.086, 9.669, 24.908], [0.234, 8.597, 18.608], [5.033, 0.744, 19.309], [7.823, 2.028, 19.02], [7.516, 7.082, 16.081], [7.555, 9.929, 20.524], [9.085, 2.669, 24.911], [6.644, 2.666, 24.966], [2.544, 0.914, 24.546], [6.325, 0.917, 23.147], [5.024, 6.155, 21.221], [7.791, 4.416, 24.54], [0.837, 2.577, 19.043], [1.395, 9.663, 24.971], [10.458, 2.666, 23.442], [9.047, 0.922, 22.955], [3.746, 7.731, 17.546], [3.689, 4.556, 16.998], [9.738, 2.563, 21.034], [2.364, 6.607, 20.958], [10.354, 9.647, 21.301], [2.544, 7.913, 24.548], [10.192, 10.086, 16.439], [6.041, 5.962, 19.337], [5.206, 6.167, 23.438], [6.32, 4.417, 23.149], [7.791, 7.915, 24.54], [10.161, 7.564, 15.334], [8.844, 1.059, 17.387], [3.797, 0.917, 22.961], [5.159, 8.175, 14.617], [6.644, 6.167, 24.964], [3.838, 9.669, 24.918], [3.974, 7.976, 20.913], [3.796, 7.92, 22.961], [1.119, 8.311, 20.415], [7.794, 0.917, 24.538], [1.073, 0.915, 23.157], [10.46, 9.664, 23.442], [10.41, 4.821, 15.219], [3.196, 4.693, 20.955], [1.607, 3.894, 20.312], [5.207, 2.666, 23.439], [8.468, 6.092, 13.67], [4.388, 4.501, 19.32], [9.913, 6.453, 17.543], [1.071, 4.417, 23.161], [1.397, 6.164, 24.979], [3.84, 6.167, 24.915], [7.752, 7.16, 18.953], [6.645, 9.667, 24.966], [4.252, 2.636, 21.103], [2.128, 1.244, 19.66], [9.042, 4.422, 22.956], [3.793, 4.42, 22.958], [9.086, 6.166, 24.92], [5.004, 9.672, 21.307], [1.073, 7.91, 23.159], [3.539, 0.669, 20.863], [5.206, 9.667, 23.443], [5.581, 2.685, 19.483], [7.835, 5.216, 20.366], [6.322, 7.917, 23.149], [5.37, 4.29, 15.47], [5.284, 7.892, 19.318], [6.488, 8.474, 15.778], [5.005, 2.826, 17.453], [8.35, 3.441, 20.269], [10.281, 2.582, 17.047], [1.005, 2.181, 14.656], [9.222, 6.106, 19.199], [1.011, 3.446, 15.782], [7.823, 10.442, 13.374], [2.462, 9.465, 21.356], [6.558, 3.565, 16.559], [10.219, 6.722, 20.538], [7.72, 9.415, 14.965], [7.323, 1.984, 16.226], [10.065, 0.855, 19.009], [9.611, 4.249, 19.086], [8.68, 1.238, 14.04], [8.035, 4.584, 16.038], [7.712, 9.994, 17.735], [7.458, 0.73, 11.684], [5.092, 6.157, 17.48], [2.843, 8.418, 19.167], [2.073, 8.657, 16.473], [2.066, 3.302, 17.531], [5.412, 8.993, 17.058], [8.924, 6.073, 15.295], [0.345, 8.497, 16.796], [5.89, 0.04, 13.686], [9.003, 9.248, 12.55]]}, "structure_after_r2SCAN": {"cell_angstrom": [10.5, 10.5, 30.0], "elements": "O O O O O Si Si O O O O O O O Si O O Si O O O Si Si Si Si O O Si O O O Si O Si O O O O O O O Si O O O Si O Si O O Si Si O O Si O Si O O Si Si O O O Si O Si O O Si O Si O O O O Hf Hf O Hf Hf O O O O O O O O Hf O O Hf Hf O Hf O Hf Hf O O O Hf O Hf Hf O Hf O Hf O O O O Hf O Hf Hf O Hf O Hf O Hf O O O O O O O O O O O O O O O Hf Hf Hf O O O O Ge O Ge O O W W W O W O O O O O O O O O O O O O O W W O O", "tags": "000100001100000111100001011101001111100100100110101111101101001110011110211212212211111222212122211111211222112122121222111211122212112221212112111111111111111111111111111111", "positions_angstrom": [[8.595, 2.858, 5.021], [7.49, 2.323, 7.331], [4.572, 2.184, 7.616], [4.938, 6.19, 11.405], [8.938, 7.068, 8.273], [7.246, 3.088, 5.922], [4.482, 1.883, 6.026], [7.182, 4.684, 6.205], [7.985, 3.225, 11.58], [5.02, 0.067, 9.094], [0.291, 10.341, 7.686], [3.583, 8.041, 5.569], [9.866, 8.601, 5.98], [5.073, 6.066, 6.133], [10.054, 2.414, 5.623], [10.29, 4.714, 11.396], [2.209, 6.049, 11.714], [4.981, 1.687, 9.089], [3.838, 2.202, 10.107], [5.875, 2.416, 5.342], [7.478, 7.368, 6.171], [3.532, 6.531, 6.173], [8.811, 2.454, 8.253], [4.9, 9.175, 13.433], [6.568, 6.095, 6.708], [8.994, 3.709, 9.221], [2.812, 9.967, 10.399], [3.925, 2.419, 11.715], [2.935, 6.519, 7.694], [3.448, 4.902, 9.69], [10.207, 0.818, 5.285], [3.209, 9.513, 6.157], [3.564, 3.937, 12.119], [10.235, 8.963, 11.535], [0.948, 9.85, 12.142], [2.876, 1.333, 12.316], [8.992, 1.139, 9.165], [2.65, 5.409, 5.36], [6.499, 6.269, 8.329], [6.392, 2.21, 9.72], [4.184, 0.282, 5.781], [2.167, 3.931, 5.901], [1.024, 5.837, 9.403], [8.343, 9.506, 7.798], [10.048, 2.59, 7.233], [7.712, 6.702, 9.311], [5.483, 2.285, 12.157], [9.527, 10.202, 8.695], [8.091, 5.664, 10.463], [0.786, 3.398, 5.197], [3.581, 5.299, 11.256], [2.49, 10.284, 11.964], [9.912, 9.394, 10.018], [4.421, 8.084, 9.734], [0.744, 5.997, 11.008], [2.064, 4.099, 7.535], [3.82, 9.486, 9.222], [3.353, 9.41, 13.037], [1.741, 9.798, 5.561], [8.865, 4.282, 10.72], [8.673, 8.107, 7.004], [3.147, 9.31, 7.759], [0.034, 7.375, 11.443], [2.163, 5.263, 17.113], [5.502, 7.628, 10.846], [3.262, 2.797, 5.496], [2.335, 5.307, 8.606], [6.981, 7.829, 10.204], [5.64, 8.597, 12.117], [6.842, 2.099, 11.289], [6.372, 3.199, 18.416], [0.245, 10.005, 6.096], [3.31, 1.566, 24.936], [6.368, 1.793, 21.09], [2.069, 3.242, 15.264], [0.868, 1.565, 24.996], [8.596, -0.533, 20.764], [2.017, 3.315, 24.571], [8.518, 6.814, 22.982], [5.761, 8.622, 18.987], [9.929, 5.064, 23.472], [8.558, 8.57, 24.932], [-0.137, 7.497, 18.446], [4.537, -0.315, 19.301], [7.331, 0.883, 19.057], [7.353, 6.643, 15.975], [7.223, 8.739, 20.23], [8.558, 1.569, 24.935], [6.116, 1.567, 24.989], [2.016, -0.186, 24.57], [5.797, -0.183, 23.171], [4.532, 5.09, 21.285], [7.263, 3.316, 24.563], [0.392, 1.542, 19.031], [0.868, 8.563, 24.995], [9.931, 1.566, 23.466], [8.52, -0.177, 22.978], [3.425, 6.709, 17.55], [3.161, 3.559, 16.911], [9.274, 1.446, 21.157], [1.878, 5.542, 20.969], [9.878, 8.57, 21.284], [2.017, 6.813, 24.572], [9.914, 9.351, 16.422], [5.575, 4.867, 19.424], [4.679, 5.067, 23.462], [5.793, 3.317, 23.172], [7.264, 6.816, 24.564], [10.021, 6.596, 15.514], [8.401, 0.176, 17.401], [3.27, -0.183, 22.984], [5.091, 8.157, 14.671], [6.117, 5.067, 24.988], [3.31, 8.569, 24.942], [3.503, 6.901, 20.937], [3.268, 6.821, 22.985], [0.65, 7.243, 20.362], [7.266, -0.183, 24.562], [0.545, -0.184, 23.18], [9.932, 8.564, 23.465], [9.827, 3.804, 15.239], [2.704, 3.632, 20.998], [1.137, 2.809, 20.341], [4.679, 1.566, 23.463], [8.188, 5.373, 13.764], [3.923, 3.45, 19.411], [9.397, 5.108, 17.588], [0.543, 3.317, 23.185], [0.87, 5.064, 25.003], [3.313, 5.067, 24.939], [7.264, 5.981, 18.879], [6.118, 8.567, 24.99], [3.793, 1.54, 21.139], [1.691, 0.2, 19.621], [8.515, 3.322, 22.98], [3.266, 3.32, 22.982], [8.558, 5.066, 24.943], [4.546, 8.61, 21.295], [0.545, 6.811, 23.183], [3.058, -0.403, 20.871], [4.679, 8.567, 23.466], [5.107, 1.628, 19.489], [7.352, 4.138, 20.488], [5.795, 6.818, 23.173], [4.803, 3.274, 15.439], [4.86, 6.819, 19.371], [6.417, 8.189, 15.909], [4.528, 1.912, 17.476], [7.891, 2.37, 20.431], [9.779, 1.607, 17.073], [0.522, 1.169, 14.669], [8.72, 4.947, 19.204], [0.48, 2.471, 15.75], [7.683, 10.285, 13.368], [1.983, 8.385, 21.35], [6.05, 2.751, 16.586], [9.751, 5.713, 20.466], [7.6, 9.095, 14.843], [6.926, 1.226, 16.294], [9.602, -0.17, 19.018], [9.114, 3.064, 19.23], [8.432, 1.105, 14.107], [7.363, 3.966, 16.085], [7.088, 9.056, 17.398], [7.396, 0.63, 11.673], [4.67, 5.02, 17.533], [2.428, 7.304, 19.173], [1.944, 7.984, 16.481], [1.552, 2.349, 17.509], [5.012, 7.912, 17.124], [8.522, 5.312, 15.421], [0.202, 7.814, 16.698], [5.788, 0.012, 13.708], [8.98, 9.199, 12.535]]}, "run_times": ["melt and quench of 2 cells with the learned potential PET-MAD, 64 runs (174 atoms): 2,269 to 6,109 s each on 4 vCPUs (AMD EPYC, Intel Xeon).", "r²SCAN relaxation, 127 runs (174 atoms): 127 to 1,361 s each on 16 vCPUs (AMD EPYC, Intel Xeon).", "HSE06 single point, 4 runs (174 atoms): 421 to 807 s each on 16 vCPUs (AMD EPYC, Intel Xeon)."]}